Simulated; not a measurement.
{"molecule": "Co(NH2)(cod)", "what": "The cross section and rate for the ionisation of amido(1,5-cyclooctadiene)cobalt by electrons, with its polarisability, in the gas", "formula": "C8H14CoN", "ligands": {"NH2": "amido", "cod": "1,5-cyclooctadiene"}, "about": "Each species is calculated as one molecule in vacuum, in its lowest form found. Molecules are chosen to fill series, and some have never been made.", "method": {"structure": "The lowest form found of the neutral, a triplet, from starts that the learned potential OrbMol-v2 proposed. It was relaxed in ωB97X-D3(BJ), in PySCF.", "cross_section": "The binary-encounter-Bethe (BEB) model of Kim and Rudd (Phys. Rev. A 50, 3954), a formula with no fitted constant, on the binding and kinetic energies of Hartree–Fock orbitals from PySCF 2.15.1. Those are in def2-TZVP. The level with the largest share (40%) of the orbital that ωB97X-D3(BJ)'s ion lacks is moved to ωB97M-V's vertical ionisation energy, as is any that lies above that, and the others keep Hartree–Fock's energies, which are often too deep. The rates depend strongly on those levels, so they're rougher than the peak. It's the total over all the ions that a collision gives, but leaves out excitation followed by autoionisation. Orbitals of like energies are listed together. Atoms beyond Ne have that basis uncontracted, and SBKJC core potentials, after Huo and Kim (Chem. Phys. Lett. 319, 576). Ionisation from those cores is left out.", "on_G₀W₀'s_levels": "The same sum, on ωB97X-D3(BJ)'s orbitals in that basis, with their binding energies from PySCF's G₀W₀ (density-fitted, by analytic continuation), and with no level moved. Each estimates a band of the photoelectron spectrum, without spin–orbit coupling, though beyond about 20 eV a real band often breaks up into satellites. Levels that DFT puts deeper than 40 eV only keep DFT's energies, and are marked so. A level's make-up is Löwdin's, in the free atoms' orbitals. Each spin has levels of its own, which only roughly stand for the ion's multiplets.", "dipole_and_polarisability": "ωB97M-V without its VV10 term, in PySCF, with all electrons in x2c-TZVPPall and diffuse functions. The polarisability is the electronic part alone, from the dipole in small static fields."}, "checks_against_measurements": ["On 1 measured peak cross section of a transition metal's compound, BEB on Hartree–Fock's levels is off by 0.30 Å² (2.0%), but that is too few to judge. BEB on G₀W₀'s levels is off by 9.7%.", "The rates, and the cross sections away from the peak, aren't checked.", "On 23 measured first photoelectron bands of transition metals' compounds (mostly closed shells), G₀W₀ is off by a mean of 0.25 eV (2.6%) and at most 0.7 eV, which passes the limit of 5% that was set beforehand. Their deeper levels aren't checked.", "On 16 measured polarisabilities (of hydrides, halides, three metallocenes and OsO4), ωB97M-V is off by a mean of 0.31 Å³ (3.6%), which passes the limit of 6% that was set beforehand, as do its trends. It had no case like this one, so this counts as unchecked."], "doubts": ["Some of these results are doubtful; see the notes after them."], "vertical_ionisation_energy_eV": {"ωB97M-V": 6.65, "PBE0-D3(BJ)": 6.6, "r²SCAN-D4": 6.71, "B2GP-PLYP-D3(BJ)": 6.48}, "Hartree–Fock_orbitals_[binding_eV,kinetic_eV,electrons]": [[6.9, 45.1, 1, "moved to the ionisation energy"], [8.7, 38.2, 1], [9.1, 40.9, 2], [10.1, 42.9, 1], [10.3, 33.5, 1], [11.2, 41.3, 1], [12.1, 38.8, 1], [12.3, 51.6, 2], [12.3, 140.6, 1], [12.6, 36.5, 1], [12.8, 45.3, 1], [13.0, 37.5, 1], [13.2, 54.6, 1], [13.2, 165.3, 1], [13.6, 31.8, 1], [13.7, 48.0, 2], [14.0, 34.2, 2], [14.2, 38.4, 2], [15.0, 95.7, 1], [15.2, 42.7, 1], [15.4, 53.0, 1], [15.6, 35.2, 1], [15.8, 31.7, 1], [15.9, 44.5, 1], [16.1, 30.3, 1], [16.2, 27.3, 1], [16.2, 160.8, 1], [16.5, 95.8, 1], [16.7, 60.2, 1], [16.9, 27.8, 1], [17.1, 89.1, 1], [17.3, 29.1, 1], [17.6, 192.5, 1], [17.8, 125.8, 1], [18.3, 30.0, 1], [18.5, 134.6, 2], [19.2, 55.3, 1], [19.3, 29.5, 1], [20.4, 42.0, 1], [20.7, 35.2, 1], [22.2, 38.2, 2], [24.7, 37.3, 2], [25.7, 38.7, 2], [28.4, 48.8, 2], [28.5, 38.7, 4], [30.6, 35.8, 2], [75.3, 113.6, 2], [76.9, 114.0, 1], [84.2, 115.6, 1], [86.1, 116.6, 2], [119.8, 60.1, 1], [127.9, 61.0, 1], [305.5, 435.9, 16], [420.9, 601.9, 2]], "BEB_cross_section_Å²": {"8 eV": 0.186, "10 eV": 0.679, "12 eV": 1.59, "15 eV": 3.7, "20 eV": 8.33, "30 eV": 15.6, "50 eV": 22.1, "70 eV": 23.8, "100 eV": 23.6, "200 eV": 19.4, "500 eV": 11.7, "1000 eV": 7.24}, "its_peak": {"eV": 80, "Å²": 23.9}, "BEB_rate_coefficient_for_Maxwellian_electrons_m³_per_s": {"kT = 2 eV": {"value": 9.8e-16, "with_the_methods'_highest_and_lowest_ionisation_energies": [9.7e-16, 1e-15]}, "kT = 3 eV": {"value": 5.9e-15, "with_the_methods'_highest_and_lowest_ionisation_energies": [5.9e-15, 6.1e-15]}, "kT = 5 eV": {"value": 3.3e-14, "with_the_methods'_highest_and_lowest_ionisation_energies": [3.3e-14, 3.3e-14]}, "kT = 10 eV": {"value": 1.6e-13, "with_the_methods'_highest_and_lowest_ionisation_energies": [1.6e-13, 1.6e-13]}}, "on_G₀W₀'s_levels": {"G₀W₀_levels_[binding_eV,kinetic_eV,electrons,make-up]": [[6.8, 77.4, 1, "45% N 2p, 24% Co 3d"], [7.0, 177.7, 1, "82% Co 3d"], [7.2, 64.1, 1, "79% N 2p"], [7.3, 181.0, 1, "87% Co 3d"], [7.7, 111.2, 1, "39% C 2p, 35% Co 3d"], [8.0, 120.1, 1, "54% Co 3d, 37% N 2p"], [8.6, 120.0, 1, "44% Co 3d, 31% C 2p"], [8.9, 165.6, 1, "73% Co 3d"], [8.9, 188.4, 1, "86% Co 3d"], [9.7, 39.5, 1, "80% C 2p"], [9.8, 92.0, 1, "50% C 2p, 32% Co 3d"], [10.0, 40.2, 1, "71% C 2p"], [10.0, 133.0, 1, "56% Co 3d, 21% C 2p"], [10.3, 156.4, 1, "68% Co 3d, 21% C 2p"], [11.6, 35.9, 1, "63% C 2p, 31% H 1s"], [11.6, 40.1, 2, "62% C 2p, 26% H 1s"], [11.6, 50.1, 1, "60% C 2p, 26% H 1s"], [11.8, 43.0, 1, "39% C 2p, 35% N 2p"], [12.0, 48.3, 1, "56% C 2p"], [12.3, 39.5, 1, "61% C 2p, 21% H 1s"], [12.5, 72.1, 1, "36% C 2p, 23% Co 3d"], [12.8, 34.3, 2, "59% C 2p, 35% H 1s"], [13.1, 33.5, 3, "68% C 2p, 26% H 1s"], [13.1, 45.7, 1, "68% C 2p"], [14.3, 35.5, 3, "78% C 2p"], [14.3, 38.4, 2, "56% N 2p, 30% H 1s"], [14.5, 30.1, 1, "73% C 2p, 22% H 1s"], [15.0, 28.4, 2, "68% C 2p, 28% H 1s"], [15.6, 29.4, 4, "68% C 2p, 24% H 1s"], [16.6, 29.7, 2, "57% C 2p, 28% H 1s"], [17.5, 27.8, 2, "56% C 2p, 28% H 1s"], [18.3, 36.4, 2, "48% C 2p, 27% C 2s"], [19.7, 37.8, 2, "42% C 2p, 32% C 2s"], [21.7, 38.2, 2, "45% C 2s, 33% C 2p"], [22.3, 39.4, 2, "46% C 2s, 34% C 2p"], [24.0, 50.4, 2, "62% N 2s, 31% H 1s"], [24.5, 39.1, 4, "64% C 2s"], [26.1, 36.0, 2, "69% C 2s"], [65.9, 113.6, 3, "100% Co 3p", "DFT's"], [69.0, 114.9, 3, "100% Co 3p", "DFT's"], [104.0, 59.9, 1, "98% Co 3s", "DFT's"], [107.0, 60.3, 1, "98% Co 3s", "DFT's"], [279.8, 435.5, 16, "99% C 1s", "DFT's"], [389.8, 601.5, 2, "100% N 1s", "DFT's"]], "BEB_cross_section_Å²": {"8 eV": 0.243, "10 eV": 1.05, "12 eV": 2.29, "15 eV": 5.21, "20 eV": 11.1, "30 eV": 19.7, "50 eV": 27.0, "70 eV": 28.8, "100 eV": 28.4, "200 eV": 23.3, "500 eV": 14.2, "1000 eV": 8.75}, "its_peak": {"eV": 78, "Å²": 28.9}, "BEB_rate_coefficient_for_Maxwellian_electrons_m³_per_s": {"kT = 2 eV": 1.4e-15, "kT = 3 eV": 8.3e-15, "kT = 5 eV": 4.4e-14, "kT = 10 eV": 2.1e-13}, "agreement": "Its first level, at 6.77 eV, is 2% above ωB97M-V's vertical ionisation energy. Its peak is 21% above that on Hartree–Fock's levels, and its rate at kT = 3 eV is 40% above theirs."}, "in_ωB97M-V": {"dipole_moment_D": 2.56, "mean_polarisability_Å³": 19.4}, "atoms_in_ωB97X-D3(BJ)_Å": "Co 0.000 0.000 0.000; N -1.290 -0.372 1.269; H -2.180 0.098 1.367; H -1.176 -0.983 2.065; C 2.741 0.523 -1.132; C 3.025 0.122 0.332; C 2.033 -0.856 0.929; C 1.466 -1.916 0.305; C 1.755 -2.361 -1.112; C 0.790 -1.765 -2.162; C 0.412 -0.312 -1.942; C 1.259 0.699 -1.448; H 3.262 1.472 -1.334; H 3.186 -0.205 -1.825; H 4.051 -0.282 0.421; H 3.008 1.029 0.957; H 1.795 -0.713 1.990; H 0.779 -2.540 0.888; H 1.683 -3.459 -1.157; H 2.795 -2.117 -1.367; H -0.144 -2.352 -2.162; H 1.230 -1.896 -3.169; H -0.470 0.013 -2.510; H 0.943 1.729 -1.661", "notes_on_the_results": {"doubts": ["In the reference determinant of B2GP-PLYP-D3(BJ), Co(NH2)(cod) is a mixture of spins (⟨S²⟩ is 2.57, against 2.00 for a pure triplet), which makes B2GP-PLYP-D3(BJ) less sure."]}, "run_times": ["ωB97X-D3(BJ) relaxations of a neutral species, with its vibrations, and its single points in four functionals and with spin–orbit coupling, and its ions at that structure, its Hartree–Fock orbitals and its dipole in small fields, in PySCF (24 atoms): 3,202 s on 16 vCPUs (Intel Xeon).", "ωB97X-D3(BJ) single points of a neutral and its cation, with the neutral's Hartree–Fock orbitals and G0W0 levels, in PySCF (24 atoms): 986 s on 16 vCPUs (Intel Xeon)."]}